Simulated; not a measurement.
{"formula": "Cd3TeS2", "space_group": "Fdd2", "property": "point defect", "of": {"defect": "interstitial H"}, "method": {"name": "r²SCAN+rVV10 supercell at one k-point, searched from several starting structures in PBEsol, corrected for its size, and set against HSE06's band edges", "program": "VASP 6.6.1, with our DFT code for the band edges and the permittivity, and pydefect 0.10.1 for the correction", "known_error": "Hydrogen's levels were 0.07 eV from measured ones on average in eight semiconductors; formation energies were 0.5 eV off for Schottky and Frenkel pairs, nearly all in halides, and a like calculation of neutral oxygen vacancies was 0.8 eV off."}, "notes": ["Charges from +1 to −1 were calculated, in a supercell of 72 atoms whose images lie 12.1 Å apart. There, at one mean-value k-point, away from Γ, VASP relaxed twelve defect structures with PBEsol, and then, with r²SCAN+rVV10, the best at each charge that the defect held. A relaxation stops, often at its first step in the second functional, once it is predicted to gain under 4 meV more in the first or 8 meV in the second, and that gain is counted. One that runs out of steps may have up to 50 meV left. The size correction (after Kumagai and Oba) uses a static permittivity of 9.8 to 9.9 by axis.", "H₂ is taken as no richer than at 1000 K and 1 bar, and all else is at 0 K. Steam and hydrogen's other gaseous compounds are counted only as solids at 0 K, so in a crystal that hydrogen reduces easily the true formation energy is higher.", "Only its likeliest places were calculated, so a lower one may have been missed. Only the nearest neighbours are listed, so longer bonds may be left out.", "The remaining notes are on the crystal's structure and ground state.", "Without spin–orbit coupling, a narrow gap in r²SCAN+rVV10 of a compound of Sb, Te, Hg or Tl can be too wide as well as too narrow."], "values": {"host_band_gap_eV": 1.67, "stable_charges": [1, -1], "transition_levels": [{"charges": "+1/-1", "above_valence_band_eV": 1.46, "below_conduction_band_eV": 0.21}], "formation_energy_with_fermi_level_at_valence_band_top_eV": {"+1": 0.53, "-1": 3.45}, "formation_energy_with_fermi_level_in_mid_gap_eV": 1.37, "growth_for_these_energies": {"favours_the_defect": "most", "chemical_potentials_from_elements_at_0_K_eV": {"H": -0.71}, "in_equilibrium_with": ["H₂ gas at 1000 K and 1 bar"]}}, "structure": {"cell": {"a": 8.579, "b": 25.74, "c": 12.114}, "sites": [["Cd", "16b", 0.0005, 0.2406, 0], ["Cd", "16b", 0.0184, 0.4186, 0.5164], ["Cd", "16b", 0.0182, 0.0783, 0.511], ["Te", "16b", 0.0017, 0.3295, 0.1331], ["S", "8a", 0, 0, 0.1355], ["S", "8a", 0, 0, 0.6361], ["S", "16b", 0.0006, 0.164, 0.1334]], "relaxed_in": "r²SCAN+rVV10", "starting_structure": "a calculated one from the Alexandria database"}, "ground_state": {"method": "r²SCAN+rVV10", "program": "our DFT code", "energy_above_hull_meV_per_atom": 23, "magnetic_order": "none"}, "notes_on_the_results": {"notes": ["Aligned by the mean electrostatic potential, HSE06's valence-band top lies 0.28 eV below r²SCAN+rVV10's, and its conduction-band bottom 0.23 eV above r²SCAN+rVV10's, whose gap is 1.17 eV with the supercell's settings. These values leave out spin–orbit coupling, which narrows the ground state's gap by 0.10 eV. Unless it is said below, a deep level stays put while those edges move, so its depth changes by that edge's shift.", "The level (+1/−1) takes more than one electron at once (negative U), and there the charge 0 lies 0.19 eV higher by a hydrogen-like estimate.", "At a charge of +1, it has 1 S at 1.35 Å, and one Cd atom has moved 0.8 Å away from it. At a charge of −1, it has 2 Cd at 1.83 to 2.19 Å."]}, "run_times": {"this_property": ["Our DFT code, r²SCAN single point (24 atoms, 15 k-points): 34 s on 4 vCPUs (AMD EPYC).", "Our DFT code, r²SCAN single point (24 atoms, 75 k-points): 25 s on 16 vCPUs (AMD EPYC).", "Our DFT code, r²SCAN single point with band energies (24 atoms, 15 k-points, bands at 33 k-points): 31 s on 16 vCPUs (AMD EPYC).", "Our DFT code, r²SCAN single point with band energies (24 atoms, 15 k-points, bands at 4 k-points): 37 s on 4 vCPUs (AMD EPYC).", "Our DFT code, HSE06 single point (24 atoms, 32 k-points): 5.4 min on 32 vCPUs (AMD EPYC).", "Our DFT code, r²SCAN single point with band energies (24 atoms, 32 k-points, bands at 4 k-points): 42 s on 4 vCPUs (AMD EPYC).", "Our DFT code, r²SCAN DFPT Γ-point phonons, permittivity and Born charges with their ground state (24 atoms, 48 k-points, further k-points of its own for the field's response): 7.0 min on 16 vCPUs (AMD EPYC).", "pydefect, finite-size charge corrections, 15 runs: 2 to 3 s each on 4 vCPUs, summing to 33 s.", "Its runs, timed or not, include those on the perfect crystal, and any on an element, but not those behind its hull of competing phases."]}}